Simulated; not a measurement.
{"formula": "RbMg4Bi2Sb", "space_group": "P4/mmm", "property": "electric field gradients and quadrupole couplings", "method": {"name": "r²SCAN+rVV10", "program": "dft", "known_error": "In our tests on 74 crystals, 83 quadrupole couplings of various elements lay typically 10% from the measured ones, and within 25% four times in five, though small ones can be far off."}, "notes": ["The gradients are for atoms at rest. Vzz is the tensor's principal value of largest size. A coupling is the size of eQVzz/h, for the isotope's tabulated quadrupole moment Q (Stone, IAEA, INDC(NDS)-0833, 2021, and for Bi arXiv:2503.19488). The gradients are calculated with harder PAW data than usual, which can change the gradients at elements other than Bi by about a tenth.", "Spin–orbit coupling is left out, which can move the gradients at and beside Bi and Sb. In our tests it moved some heavy elements' by next to nothing, and Bi's in Bi₂Se₃ by over half.", "The remaining notes are on the crystal's structure and ground state.", "The ground state's two gaps alone don't show whether spin–orbit coupling has inverted the bands.", "Without spin–orbit coupling, the gap in r²SCAN+rVV10 of a compound of Pb, Bi or Po can be far wider than the real one, as it is in PbTe and Bi₂Te₃.", "With spin–orbit coupling a gap in r²SCAN+rVV10 is usually too narrow, unless the bands are inverted, so it needn't be nearer the real one than the gap without."], "values": {"sites": {"Rb": {"Vzz_1e21_V_per_m2": -0.148, "asymmetry": 0.0, "isotope": "87Rb", "quadrupole_coupling_size_MHz": 0.478, "highest_NQR_line_MHz": 0.239}, "Mg": {"Vzz_1e21_V_per_m2": -1.54, "asymmetry": 0.31, "isotope": "25Mg", "quadrupole_coupling_size_MHz": 7.41, "highest_NQR_line_MHz": 2.18}, "Bi": {"Vzz_1e21_V_per_m2": 10.4, "asymmetry": 0.0, "Vzz_axis": "along c", "isotope": "209Bi", "quadrupole_coupling_size_MHz": 106, "highest_NQR_line_MHz": 17.7}, "Sb": {"Vzz_1e21_V_per_m2": 0.107, "asymmetry": 0.0, "isotope": "121Sb", "quadrupole_coupling_size_MHz": 1.4, "highest_NQR_line_MHz": 0.42}}}, "structure": {"cell": {"a": 4.735, "c": 11.234}, "sites": [["Rb", "1a", 0, 0, 0], ["Mg", "4i", 0, 0.5, 0.3381], ["Bi", "2h", 0.5, 0.5, 0.1915], ["Sb", "1b", 0, 0, 0.5]], "relaxed_in": "r²SCAN+rVV10", "starting_structure": "a calculated one from the Open Quantum Materials Database"}, "ground_state": {"method": "r²SCAN+rVV10", "program": "dft", "energy_above_hull_meV_per_atom": 0, "magnetic_order": "none"}, "notes_on_the_results": {"notes": ["By Löwdin's projections, Bi's p orbital along the axis of Vzz holds 1.55 electrons, and the two across it 1.58 each on average. These counts move charge from anions to cations, so they compare only between sites with like neighbours, and to about 0.03 electron. In our tests an imbalance of under 0.2 electron followed the gradient poorly."]}, "run_times": {"this_property": ["r²SCAN+rVV10 single point with electric field gradients (8 atoms, 144 k-points, 800 eV cutoff): 55 s on 4 vCPUs (Intel Xeon).", "r²SCAN+rVV10 single point (8 atoms, 144 k-points): 23 s on 4 vCPUs (Intel Xeon).", "Together these used 5.2 vCPU-minutes."]}}